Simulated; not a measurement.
{"formula": "CsBeP", "space_group": "C2/m", "property": "effective masses", "method": {"name": "r²SCAN+rVV10 without spin–orbit coupling or phonons, as the bare bands' conductivity masses, averaged over each edge's carriers at 300 K", "program": "The DFT code and BoltzTraP2 26.3.1", "known_error": "In our tests against HSE06 with spin–orbit coupling, r²SCAN's mean masses were 8% off for the electrons of 12 semiconductors and 13% off for the holes of nine, which were mostly too light."}, "notes": ["A carrier's mass is the harmonic mean over directions.", "The distance to the next band is the least at one k-point, among the states within 0.1 eV of the edge.", "Values are capped at 50 mₑ. A heavier mass is only rough, and the interpolation's noise can make it far too light.", "Coordinates of k are in the reciprocal axes of the conventional cell.", "The remaining notes are on the crystal's structure and ground state.", "The gap in r²SCAN+rVV10 is typically 20 to 30% too narrow, by our tests."], "values": {"electron_mass_mₑ": 0.76, "electron_masses_by_direction_mₑ": {"along b": 0.45, "at 14° from the normal to the bc plane": 0.74, "at 14° from c": 2.7}, "electron_density_of_states_mass_mₑ": 2.8, "effective_density_of_conduction_states_at_300_K_per_cm3": 1.2e+20, "conduction_bottom_at": "near k = (0.31, 0.5, 0.19)", "distance_to_the_next_conduction_band_eV": 0.24, "hole_mass_mₑ": 0.55, "hole_masses_by_direction_mₑ": {"along b": 0.18, "at 17° from the normal to the ab plane": 20, "at 17° from a": "over 50"}, "hole_density_of_states_mass_mₑ": 3.6, "effective_density_of_valence_states_at_300_K_per_cm3": 1.7e+20, "valence_top_at": "Γ", "distance_to_the_next_valence_band_eV": 0.18}, "structure": {"cell": {"a": 13.701, "b": 3.756, "c": 6.509, "beta": 107.32}, "sites": [["Cs", "4i", 0.0899, 0, 0.3121], ["Be", "4i", 0.215, 0, 0.9223], ["P", "4i", 0.3541, 0, 0.1854]], "relaxed_in": "r²SCAN+rVV10", "starting_structure": "a calculated one from the Open Quantum Materials Database"}, "ground_state": {"method": "r²SCAN+rVV10", "program": "dft", "energy_above_hull_meV_per_atom": 0, "magnetic_order": "none"}, "notes_on_the_results": {"notes": ["Holes, whose edge lies at Γ: 0.18 mₑ along b, 20.0 at 17° from the normal to the ab plane and 73 at 17° from a, with a harmonic mean of 0.55. Their density-of-states mass, with all bands and valleys, is 3.65 mₑ. At the edge's own wavevector, the next band lies 0.31 eV lower. Among the states within 0.1 eV of the edge, that vertical distance falls to about 0.18 eV."]}, "run_times": {"this_property": ["r²SCAN+rVV10 single point with band energies, 2 runs (6 atoms, 72 k-points): 3 s (bands at 2 k-points) and 5 s (bands at 112 k-points) on 4 vCPUs (Intel Xeon).", "r²SCAN+rVV10 single point with band energies, 4 runs (6 atoms, 72 k-points): from 4 s (bands at 284 k-points) to 11 s (bands at 320 k-points) on 16 vCPUs (Intel Xeon), summing to 30 s.", "BoltzTraP2, band interpolation and Boltzmann transport (6 atoms, 5 bands, 612 irreducible k-points): 10 s on 4 vCPUs (AMD EPYC).", "Together these used 9.2 vCPU-minutes."]}}